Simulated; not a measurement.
{"formula": "Zr2SbP", "space_group": "P6_3/mmc", "property": "Raman spectrum", "method": {"name": "harmonic modes at Γ, from force constants by perturbation theory in r²SCAN", "program": "The DFT code, with our own scripts for the modes and their symmetries", "known_error": "In our tests on 8 metals, half of 23 measured Raman lines were met within 2.1%, but three were 13 to 15% off."}, "notes": ["The lines' areas aren't calculated.", "The k-points can move a metal's low modes far: in our tests a denser mesh raised one by half in one metal, and made a large imaginary one real in another.", "The values leave out spin–orbit coupling."], "caution": "Some of these results are doubtful; see the notes after them.", "values": {"lines_allowed_by_symmetry": 4, "strongest_line_cm-1": null, "strongest_line_percent_of_area": null, "strongest_line_efficiency_1e-9_per_cm_per_sr": null, "total_efficiency_1e-9_per_cm_per_sr": null, "lines": [{"frequency_cm-1": 93, "symmetry": "E2g", "kinetic_energy_and_motion": "Sb 76%, Zr 24%"}, {"frequency_cm-1": 172, "symmetry": "E1g", "kinetic_energy_and_motion": "Zr 100%"}, {"frequency_cm-1": 180, "symmetry": "E2g", "kinetic_energy_and_motion": "Zr 76%, Sb 24%"}, {"frequency_cm-1": 217, "symmetry": "A1g", "kinetic_energy_and_motion": "Zr 100%"}], "optical_modes_by_where_symmetry_allows_them": {"Raman": "A1g + E1g + 2E2g", "infrared": "2A2u + 2E1u", "neither Raman nor infrared": "2B1g + 2B2u + 2E2u"}}, "structure": {"cell": {"a": 3.843, "c": 13.328}, "sites": [["Zr", "4f", "1/3", "2/3", 0.6029], ["Sb", "2c", "1/3", "2/3", 0.25], ["P", "2a", 0, 0, 0]], "relaxed_in": "r²SCAN", "starting_structure": "a calculated one from the Materials Project"}, "ground_state": {"method": "r²SCAN", "program": "dft", "energy_above_hull_meV_per_atom": 0, "magnetic_order": "none"}, "notes_on_the_results": {"notes": ["In r²SCAN the crystal has no gap, so any laser would be in resonance.", "A separate calculation of its harmonic spectrum, by frozen waves, found no imaginary mode at its own wavevectors."]}, "run_times": {"this_property": ["r²SCAN DFPT Γ-point phonons with their ground state (8 atoms, 676 k-points): 5.0 min on 16 vCPUs (AMD EPYC)."]}}